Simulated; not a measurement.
{"formula": "LiH2PO2", "space_group": "C2/m", "property": "band gap", "method": {"name": "HSE06, without phonons or spin–orbit coupling, but for the values that name the coupling", "program": "dft"}, "notes": ["HSE06's band edges were sought on its k-mesh, at points where the ground state's bands lie at or near their edges, and where its own levels pointed to a narrower gap. So a place that symmetry doesn't fix is usually taken from those bands, and is only rough.", "Coordinates of k are in the reciprocal axes of the conventional cell."], "values": {"band_gap_eV": 6.74, "gap_type": "indirect", "valence_top_at": "near k = (0.34, 0, 0.18)", "conduction_bottom_at": "zone-boundary point k = (1, 0, 0)", "least_direct_gap_eV": 6.82, "least_direct_gap_at": "zone-boundary point k = (1, 0, 0)", "band_gap_with_spin_orbit_eV": 6.74}, "structure": {"cell": {"a": 9.424, "b": 5.246, "c": 6.294, "beta": 110.16}, "sites": [["Li", "4g", 0, 0.2502, 0], ["H", "8j", 0.1462, 0.2115, 0.5696], ["P", "4i", 0.1872, 0, 0.7172], ["O", "4i", 0.0892, 0, 0.8628], ["O", "4i", 0.3567, 0, 0.8311]], "relaxed_in": "r²SCAN+rVV10", "starting_structure": "a measured one from the Crystallography Open Database"}, "ground_state": {"method": "r²SCAN+rVV10", "program": "dft", "energy_above_hull_meV_per_atom": 55, "band_gap_eV": 5.63, "magnetic_order": "none"}, "notes_on_the_results": {"notes": ["Spin–orbit coupling doesn't change the gap in r²SCAN on this structure, and so is taken not to change HSE06's.", "The remaining notes are on the crystal's structure and ground state.", "Its volume ends 5% smaller than in the measured structure from which it began. The calculation leaves out thermal and zero-point expansion."], "on_the_method": {"known_error": "In our tests on 19 crystals other than halides to which it gave over 6 eV, HSE06 missed the measured gap, mostly an edge of absorption, by 0.65 eV on average, and was usually too narrow."}}, "run_times": {"this_property": ["HSE06 single point with band energies (12 atoms, 36 k-points, bands at 5 k-points): 12 s on 16 vCPUs (AMD EPYC).", "r²SCAN single point, 2 runs (12 atoms): 6 s (72 k-points) and 10 s (280 k-points) on 4 vCPUs (AMD EPYC).", "r²SCAN single point with band energies (12 atoms, 72 k-points, bands at 115 k-points): 8 s on 16 vCPUs (AMD EPYC).", "r²SCAN single point with band energies, 3 runs (12 atoms, 72 k-points): from 6 s (bands at 22 k-points) to 7 s (bands at 23 k-points) on 4 vCPUs (AMD EPYC), summing to 19 s.", "r²SCAN+SOC single point with band energies (12 atoms, 72 k-points, with a search for the band edges over many further k-points): 6 s on 16 vCPUs (AMD EPYC).", "Together these used 9.3 vCPU-minutes.", "Of these, the runs added for a study of the band edges with spin–orbit coupling (methods run: r²SCAN, r²SCAN+SOC) used 6.1 vCPU-minutes.", "A calculation may also rest on runs that weren't added for it."]}}